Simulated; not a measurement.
{"formula": "La3LuSe6", "space_group": "Pnnm", "property": "a calculation that gave no result", "of": "a U for most anions' p and metals' d shells, and the gap", "method": {"name": "ACBN0, starting from the crystal as relaxed in r²SCAN+rVV10", "program": "Octopus 16.4", "in_general": "ACBN0 gives most anions' p shells and most metals' filled or filling d shells a U, from their Hartree–Fock energy, self-consistently in PBEsol without spin–orbit coupling. Its orbitals aren't orthogonalised, which can change gaps by 1 eV. A magnet starts from its ground state's order, and its orbitals' states aren't searched. On 67 crystals, four magnetic, our tests missed measured gaps by 0.5 eV on average, and by up to 2.4. Our own scripts read the gaps from them."}, "notes": ["Its times may leave out other runs that it had begun."], "structure": {"cell": {"a": 14.684, "b": 17.66, "c": 4.166}, "sites": [["La", "4g", 0.2483, 0.1003, 0], ["La", "4g", 0.3191, 0.8492, 0], ["La", "4g", 0.4512, 0.2817, 0], ["Lu", "2a", 0, 0, 0], ["Lu", "2c", 0, 0.5, 0], ["Se", "4g", 0.1039, 0.2458, 0], ["Se", "4g", 0.1248, 0.89, 0], ["Se", "4g", 0.1865, 0.71, 0], ["Se", "4g", 0.187, 0.4772, 0], ["Se", "4g", 0.4091, 0.5774, 0], ["Se", "4g", 0.4767, 0.1046, 0]], "relaxed_in": "r²SCAN+rVV10", "starting_structure": "a measured one from the Crystallography Open Database"}, "notes_on_the_results": {"notes": ["The calculation was stopped at our limit on time or memory, which doesn't show that ACBN0 fails here."]}, "run_times": {"this_calculation": ["Octopus, PBEsol ACBN0 self-consistent DFT+U ground state, unfinished (40 atoms, 16 k-points, 26×86×104 real-space grid): 9.8 h on 60 vCPUs (Intel Xeon)."]}}